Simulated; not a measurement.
{"formula": "BaMgO2", "space_group": "Cmcm", "property": "point defect", "of": {"defect": "interstitial Mg"}, "method": {"name": "r²SCAN supercell at one k-point, searched from several starting structures in PBEsol, relaxed in VASP, given its energies by single points in our DFT code, corrected for its size, and set against HSE06's band edges", "program": "VASP 6.6.1 for the supercells' structures, with our DFT code for their energies, our DFT code for the band edges and the permittivity, and pydefect 0.10.1 for the correction", "known_error": "This sort of defect wasn't checked systematically, but donors' levels deeper than 0.1 eV were 0.4 eV from measured ones on average, and anion vacancies' 0.6 eV; formation energies were 0.5 eV off for Schottky and Frenkel pairs, nearly all in halides, and a like calculation of neutral oxygen vacancies was 0.8 eV off. All those tests but the oxygen vacancies' had VASP's energies for the supercells, and not our DFT code's. The cells weren't relaxed again in our DFT code, which would usually change the energies only slightly."}, "notes": ["Charges from +2 to 0 were calculated, in a supercell of 48 atoms whose images lie 10.0 Å apart. There, at one mean-value k-point, away from Γ, VASP relaxed six defect structures with PBEsol, and then, with r²SCAN, the best at each charge that the defect held. A relaxation stops, often at its first step in the second functional, once it is predicted to gain under 4 meV more in the first or 8 meV in the second, and that gain is counted. One that runs out of steps may have up to 50 meV left. The size correction (after Kumagai and Oba) uses a static permittivity of 13 to 21 by axis.", "The remaining notes are on the crystal's structure and ground state.", "The gap in r²SCAN is typically 20 to 30% too narrow, by our tests."], "caution": "Some of these results are doubtful; see the notes after them.", "values": {"host_band_gap_eV": 4.68, "stable_charges": [2, 1, 0], "further_charges_may_be_stable": true, "transition_levels": [{"charges": "+2/+1", "above_valence_band_eV": 4.33, "below_conduction_band_eV": 0.35}, {"charges": "+1/0", "above_valence_band_eV": 4.64, "below_conduction_band_eV": 0.04, "kind": "probably a shallow donor"}], "formation_energy_with_fermi_level_at_valence_band_top_eV": {"+2": -3.35, "+1": 0.98, "0": 5.62}, "formation_energy_with_fermi_level_in_mid_gap_eV": 1.33, "growth_for_these_energies": {"favours_the_defect": "most", "chemical_potentials_from_elements_at_0_K_eV": {"Mg": -0.49}, "in_equilibrium_with": ["the phases into which the crystal would decompose, in its place", "solid BaO from the Materials Project", "solid MgO from the Materials Project", "solid Ba₂O from our own calculations"]}, "opposite_growth": {"chemical_potentials_from_elements_at_0_K_eV": {"Mg": -4.85}, "in_equilibrium_with": ["the phases into which the crystal would decompose, in its place", "O₂ gas at 1000 K and 1 bar", "solid MgO from the Materials Project"], "adds_to_formation_energy_eV": 4.36}, "unpaired_electrons": {"+2": 0, "+1": 1, "0": 0}}, "structure": {"cell": {"a": 3.484, "b": 12.075, "c": 5.985}, "sites": [["Ba", "4c", 0, 0.3717, 0.25], ["Mg", "4c", 0, 0.1039, 0.25], ["O", "4a", 0, 0, 0], ["O", "4c", 0, 0.6887, 0.25]], "relaxed_in": "r²SCAN", "starting_structure": "a calculated one from the Open Quantum Materials Database"}, "ground_state": {"method": "r²SCAN", "program": "our DFT code", "energy_above_hull_meV_per_atom": 72, "magnetic_order": "none"}, "notes_on_the_results": {"notes": ["Aligned by the mean electrostatic potential, HSE06's valence-band top lies 0.77 eV below r²SCAN's, and its conduction-band bottom 0.25 eV above r²SCAN's, whose gap is 3.66 eV with the supercell's settings. Unless it is said below, a deep level stays put while those edges move, so its depth changes by that edge's shift.", "The formation energies and levels are from single points in our DFT code with r²SCAN, at the same k-point, on the structures that VASP relaxed: the perfect cell's and the defect's at charges of +2, +1 and 0. The elements' energies are our DFT code's too, as the chemical potentials are. The structures, the spins, the orbitals that decide which states count and the relaxation that follows a capture are VASP's. So are r²SCAN's own gap and band edges above.", "At a charge of +1 and 0 the electron has a wide orbital made of the band's own states, so that electron's energy is counted from the conduction-band bottom, and moves with it from r²SCAN to HSE06.", "At a charge of +2, it has 5 O at 1.93 to 2.12 Å and 2 Mg at 2.29 Å. At a charge of +1, with one unpaired electron and 57% of the atoms' spin on three Ba, it has 5 O at 1.92 to 2.11 Å and 2 Mg at 2.30 Å. At a charge of 0, it has 5 O at 1.91 to 2.11 Å and 2 Mg at 2.32 Å.", "These energies put the crystal 72 meV per atom above its competing phases of other formulas, so it is taken as level with them, which narrows the chemical potentials' range or fixes them. From its element at 0 K, whatever else that would form, it costs 0.49 eV less.", "The following capture's numbers are only for information, and aren't settled, since a carrier has a wide orbital, which so small a cell confines. At a charge of +1 the defect can capture a hole from the valence-band top, which frees 4.33 eV. The atoms then move, by 1.7 amu^½ Å in mass-weighted distance, and give 0.50 eV to phonons, so the emission peaks at 3.83 eV. Of that relaxation, 0.37 eV is the correction for the cell's size, mostly for the ions' polarisation beyond it. The motion and its forces are only those within the cell. By the forces that set off that motion, the phonons' mean energy is 49 meV, and so the Huang–Rhys factor is 10. That makes the band 0.37 eV wide at half its height in the cold, and 0.43 eV at 300 K. The two states' parabolas cross 7.3 eV up, which is the classical barrier to capture without light. Any error in HSE06's gap passes into these energies.", "No run was made at a negative charge, since the search stops where PBEsol shows no level of the defect's own for more electrons, so such a state isn't ruled out.", "O₂ is taken as no richer than at 1000 K and 1 bar, and all else is at 0 K. With the Fermi level less than 1.68 eV above the valence-band top its energy is below zero, so it would form until it had pushed the Fermi level back. No growth is in equilibrium with so unstable a crystal. Its own atoms' chemical potentials are on average 0.07 eV higher than those that are used, and one element's may be many times that, which would shift the formation energies, but not the levels.", "The level (+1/0) is probably shallow, since nearly all of its depth is the correction for the cell's size. Only its likeliest places were calculated, so a lower one may have been missed. Only the nearest neighbours are listed, so longer bonds may be left out. HSE06 often makes so wide a gap too narrow, by a few tenths of an eV or, in the widest, by over 2 eV, so levels may lie further from one edge or both than is given, and one just inside the true gap may be missed. The edges' error also passes into the formation energies of charged states, and of those with a shallow or localised carrier.", "The remaining notes are on the crystal's structure and ground state.", "The crystal's relaxation began in space group Pnma with 16 atoms in the primitive cell, and ended within 0.03 Å of the higher symmetry of space group Cmcm.", "Another structure of this formula, one from the Materials Project in space group P3_121, lies 17 meV per atom below the crystal."]}, "run_times": {"this_property": ["Our DFT code, r²SCAN single point (8 atoms, 80 k-points): 7 s on 4 vCPUs (Intel Xeon).", "Our DFT code, HSE06 single point with band energies (8 atoms, 48 k-points, bands at 1 k-point): 15 s on 16 vCPUs (Intel Xeon).", "Our DFT code, r²SCAN single point with band energies (8 atoms, 162 k-points, bands at 4 k-points): 9 s on 4 vCPUs (Intel Xeon).", "Our DFT code, r²SCAN DFPT Γ-point phonons, permittivity and Born charges with their ground state (8 atoms, 80 k-points, further k-points of its own for the field's response): 12 s on 16 vCPUs (AMD EPYC).", "pydefect, finite-size charge corrections, 9 runs: 1 to 3 s each on 4 vCPUs (AMD EPYC), summing to 17 s.", "Our DFT code, r²SCAN single point, 4 runs (1 k-point): from 19 s (48 atoms) to 54 s (49 atoms, spin-polarised, charged cell) on 4 vCPUs (Intel Xeon), summing to 2.0 min.", "Its runs, timed or not, include those on the perfect crystal, and any on an element, but not those behind its hull of competing phases."]}}